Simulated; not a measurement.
{"formula": "K2LiAlH6", "space_group": "R-3m", "property": "surface energy and band edges", "of": {"face": "(0 0 0 1)", "terminations": ["half a plane of Li, with K at 0.74 Å beneath it as cut", "half a plane of Li, with KH3 at 1.44 Å beneath it as cut"]}, "method": {"name": "r²SCAN on a slab, with HSE06 for the band edges that are marked so", "program": "dft", "known_error": "In our tests on ten faces, ionisation energies were on average 0.4 eV off in HSE06 and 0.8 in r²SCAN, and up to 1.1 and 1.7 too low (MgO), and seven faces' affinities 0.3 and 0.4 eV off on average, and up to 0.9 and 1.2; the surface energy is untested."}, "notes": ["The band edges are the crystal's own, and leave out the face's states in the gap, which either side may hold.", "The cut leaves half of one plane on each side, and a face that ends in a whole plane can have very different values.", "The slab's two sides differ, so its energy and stress are their means, and any pair of numbers is in the order of the terminations.", "The slab is bare and stoichiometric. A learned potential (PET-OMat) chose its cut and starting positions, from which r²SCAN relaxed it, with its middle held. A reconstruction may have been missed.", "The remaining notes are on the crystal's structure and ground state.", "The gap in r²SCAN is typically 20 to 30% too narrow, by our tests."], "caution": "Some of these results are doubtful; see the notes after them.", "structure": {"cell": {"a": 5.564, "c": 27.142}, "sites": [["K", "6c", 0, 0, 0.127], ["K", "6c", 0, 0, 0.2863], ["Li", "6c", 0, 0, 0.4075], ["Al", "3a", 0, 0, 0], ["Al", "3b", 0, 0, 0.5], ["H", "18h", 0.1445, 0.8555, 0.4608], ["H", "18h", 0.1512, 0.8488, 0.0372]], "relaxed_in": "r²SCAN", "starting_structure": "a calculated one from the Materials Project", "slab": {"atoms": 120, "thickness_A": 27.1, "surface_cell": {"a": 5.56, "b": 9.64, "gamma": 90.0}}}, "values": {"mean_surface_energy_J_per_m2": 0.5, "ionisation_energy_eV": [3.54, 2.82], "electron_affinity_eV": [0.29, -0.43], "ionisation_energy_hse06_eV": [3.91, 3.2], "electron_affinity_hse06_eV": [0.22, -0.49], "empty_surface_states_below_conduction_bottom_eV": 1.19, "mean_tensile_surface_stress_averaged_over_directions_N_per_m": -0.2, "outer_atoms_move_out_from_slab_middle_A": [{"Li": -0.55}, {"Li": -0.2}]}, "ground_state": {"method": "r²SCAN", "program": "dft", "energy_above_hull_meV_per_atom": 0, "magnetic_order": "none"}, "notes_on_the_results": {"notes": ["The lowest of the face's empty states lies only 0.76 eV under the lower of the two vacuum levels. If it's on that side, it may reach well outside the face.", "The cut breaks 22.4 K–H (2.84 Å) and 11.2 Li–H (2.01 to 2.02 Å) bonds per nm², for the two new faces together."]}, "run_times": {"this_property": ["The learned potential PET-OMat, first guess at the structure, which DFT may not use (20 atoms): 13 s on 4 vCPUs (AMD EPYC).", "The learned potential PET-OMat, screening and relaxations of candidate slabs, 5 runs: from 2.4 min (at most 200 atoms, 1 face) to 8.2 min (at most 128 atoms, 13 faces) on 16 vCPUs, summing to 21 min.", "r²SCAN relaxation in a fixed cell, 2 runs (6 k-points, cell with vacuum): 10 s (60 atoms, 4 steps) and 27 s (80 atoms, 5 steps) on 16 vCPUs (AMD EPYC).", "r²SCAN single point (60 atoms, 12 k-points, cell with vacuum): 16 s on 16 vCPUs (AMD EPYC).", "r²SCAN single point, 2 runs: 12 s (20 atoms, 72 k-points) and 25 s (40 atoms, 36 k-points) on 4 vCPUs (Intel Xeon 6975P-C).", "r²SCAN single point (80 atoms, 12 k-points, cell with vacuum): 4 s on one H100 GPU.", "r²SCAN relaxation in a fixed cell, 2 runs (6 k-points, cell with vacuum): 19 s (100 atoms, 3 steps) and 39 s (120 atoms, 4 steps) on 16 vCPUs (AMD EPYC).", "r²SCAN single point, 15 runs: from 8 s (60 atoms, 6 k-points, cell with vacuum) to 2.7 min (100 atoms, 60 k-points, cell with vacuum) on 16 vCPUs (AMD EPYC), summing to 15 min.", "r²SCAN single point, 2 runs (20 atoms): 8 s (56 k-points) and 15 s (96 k-points) on 4 vCPUs (AMD EPYC).", "r²SCAN single point with band energies, 2 runs (12 k-points, bands at 18 k-points, cell with vacuum): 48 s (100 atoms) and 54 s (120 atoms) on 16 vCPUs (AMD EPYC).", "r²SCAN single point with band energies, 2 runs (20 atoms, bands at 1 k-point): 5 s (25 k-points) and 5 s (32 k-points) on 4 vCPUs (AMD EPYC).", "HSE06 single point with band energies (20 atoms, 25 k-points, bands at 1 k-point): 10 s on 16 vCPUs (AMD EPYC).", "HSE06 single point, 2 runs (6 k-points, cell with vacuum): 41 s (60 atoms) and 85 s (80 atoms) on 16 vCPUs (AMD EPYC).", "Together these used 11 vCPU-hours and 4 s of an H100.", "These runs were for 6 cuts of its faces together."]}}